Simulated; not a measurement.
{"formula": "Sr2ScInS5", "space_group": "Cmc2_1", "property": "Seebeck coefficient against doping and temperature", "of": {"carriers": "electrons"}, "method": {"name": "Boltzmann equation at a constant relaxation time, on HSE06's bands with spin–orbit coupling, as our own script fitted them to its levels and r²SCAN's", "program": "The DFT code and BoltzTraP2 26.3.1", "known_error": "In our only tests with gaps over 1 eV in r²SCAN, on three oxides and TiCoSb, whose gaps reach 2.2 eV, it fell short of all 14 measured coefficients, typically by a third. Our checks add no k-points between the lines that a note describes, so a value can occasionally be off by several times what they show, above all where many bands cross near an edge, as in a supercell."}, "notes": ["Each mass is that of one parabolic band with as many electrons and the same conductivity or Seebeck coefficient.", "The values without an axis are for grains of all orientations side by side.", "While one sign of carrier conducts, the coefficient depends on how the relaxation time changes with energy, and not on its length. The second set of values has scattering in proportion to the density of states, which in doped crystals missed measurements by more, nearly always falling short, and sometimes had the wrong sign.", "The highest power factor is sought among the dopings of 10¹⁷ to 10²¹ per cm³ that give the coefficient the carriers' own sign, and leave the Fermi level within 0.5 eV of the gap.", "Doping only moves the Fermi level in the static crystal's bands, which is crude at 10²¹ per cm³. Phonon drag and polarons are left out, and whether the crystal can be so doped or so heated isn't calculated.", "The remaining notes are on the crystal's structure and ground state.", "The gap in r²SCAN is typically 20 to 30% too narrow, by our tests."], "structure": {"cell": {"a": 3.955, "b": 17.206, "c": 12.544}, "sites": [["Sr", "4a", 0, 0.1127, 0], ["Sr", "4a", 0, 0.1371, 0.3694], ["Sc", "4a", 0, 0.2164, 0.6573], ["In", "4a", 0, 0.4514, 0.2336], ["S", "4a", 0, 0.0561, 0.6186], ["S", "4a", 0, 0.2847, 0.0225], ["S", "4a", 0, 0.3094, 0.299], ["S", "4a", 0, 0.3599, 0.679], ["S", "4a", 0, 0.4941, 0.9088]], "relaxed_in": "r²SCAN", "starting_structure": "a calculated one from the Alexandria database"}, "values": {"net_doping_per_cm3": [1e+18, 1e+19, 1e+20, 1e+21], "seebeck_coefficient_microvolt_per_K": {"300 K": [-448, -255, -101, -26], "600 K": [-547, -351, -170, -49], "900 K": [-604, -407, -217, -71]}, "seebeck_coefficient_with_scattering_by_density_of_states_microvolt_per_K": {"300 K": [-394, -202, -62, -8], "600 K": [-487, -292, -119, -14], "900 K": [-542, -346, -160, -22]}, "seebeck_coefficient_by_axis_microvolt_per_K": {"a": {"300 K": [-451, -258, -103, -29], "600 K": [-550, -354, -172, -55], "900 K": [-607, -410, -220, -77]}, "b": {"300 K": [-429, -236, -78, -23], "600 K": [-516, -320, -139, -35], "900 K": [-572, -374, -188, -50]}, "c": {"300 K": [-447, -254, -103, -22], "600 K": [-549, -353, -172, -41], "900 K": [-605, -408, -218, -62]}}, "conductivity_over_relaxation_time_1e18_per_ohm_m_s": {"300 K": [0.049, 0.49, 4.6, 35], "600 K": [0.046, 0.46, 4.4, 34], "900 K": [0.043, 0.43, 4.2, 33]}, "conductivity_over_relaxation_time_by_axis_1e18_per_ohm_m_s": {"a": {"300 K": [0.086, 0.86, 8.3, 65], "600 K": [0.082, 0.82, 8.0, 65], "900 K": [0.078, 0.78, 7.6, 62]}, "b": {"300 K": [0.014, 0.13, 1.0, 5.3], "600 K": [0.011, 0.1, 0.87, 4.9], "900 K": [0.0085, 0.084, 0.75, 4.4]}, "c": {"300 K": [0.049, 0.48, 4.5, 36], "600 K": [0.046, 0.46, 4.4, 34], "900 K": [0.043, 0.43, 4.2, 32]}}, "fermi_level_above_the_conduction_band_bottom_eV": {"300 K": [-0.07, 0.0, 0.1, 0.41], "600 K": [-0.2, -0.07, 0.08, 0.4], "900 K": [-0.35, -0.17, 0.03, 0.38]}, "conductivity_mass_in_electron_masses": {"300 K": [0.57, 0.57, 0.61, 0.8], "600 K": [0.61, 0.61, 0.63, 0.82], "900 K": [0.65, 0.65, 0.67, 0.86]}, "seebeck_mass_in_electron_masses": {"300 K": [0.7, 0.71, 0.79, 0.87], "600 K": [0.76, 0.76, 0.79, 0.83], "900 K": [0.79, 0.79, 0.8, 0.81]}, "highest_power_factor_over_relaxation_time_1e10_W_per_m_K2_s": {"300 K": 4.7, "600 K": 13, "900 K": 23}, "doping_at_that_power_factor_per_cm3": {"300 K": 9e+19, "600 K": 2e+20, "900 K": 3e+20}, "seebeck_coefficient_at_that_power_factor_microvolt_per_K": {"300 K": -105, "600 K": -136, "900 K": -145}, "gap_of_these_bands_eV": 2.82}, "ground_state": {"method": "r²SCAN", "program": "dft", "energy_above_hull_meV_per_atom": 22, "magnetic_order": "none"}, "notes_on_the_results": {"notes": ["The bands are r²SCAN's, corrected by a fit to HSE06's own levels at 48 k-points. Near the edges the fit misses a point that is left out of it by about 13 meV, on average.", "The bands have a gap of 2.82 eV, against a gap of 2.18 eV in r²SCAN with spin–orbit coupling.", "The sums count the calculated bands' states within 1.2 eV of the band edges, with BoltzTraP2's limit on the Fermi function's argument (fd._FD_XMAX) set to 60. For the second set, our script finds the mean squared velocity at each energy in bins of 0.005 meV, on up to eight randomly shifted k-meshes.", "BoltzTraP2 interpolated the bands from 217 k-points that symmetry leaves distinct, and misses further points near the edges by about 1 meV. The crystal's lattice planes lie up to 12.5 Å apart, so each k-point near a band edge was put on a line of 12 across the zone, at right angles to those planes. As a check, the sums were repeated with lines of half as many, and with a Fourier series that is smoother from one line to the next, each time with other random shifts. That changes the given tables of Seebeck coefficients and conductivities by 5% or less, with a coefficient's size taken as at least 86 μV/K and at most 500."]}, "run_times": {"this_property": ["r²SCAN+SOC single point with band energies, 4 runs (18 atoms, 24 k-points): from 16 s (bands at 6 k-points) to 75 s (bands at 63 k-points) on 16 vCPUs (AMD EPYC), summing to 2.9 min.", "Gaussian-process model of a hybrid's correction to the bands, 4 runs: 1 to 3 s each on 4 vCPUs (Intel Xeon), summing to 8 s.", "HSE06+SOC single point with band energies, 3 runs (18 atoms, 10 k-points, light settings): from 2.1 min (bands at 12 k-points) to 3.5 min (bands at 18 k-points) on 32 vCPUs (AMD EPYC), summing to 7.9 min.", "r²SCAN+SOC single point with band energies, 2 runs (18 atoms, 24 k-points): 4.5 min (bands at 63 k-points) and 5.2 min (bands at 64 k-points) on 16 vCPUs (Intel Xeon).", "BoltzTraP2, band interpolation and Boltzmann transport, 3 runs (18 atoms, 36 bands): from 17 s (154 irreducible k-points) to 44 s (217 irreducible k-points) on 4 vCPUs (AMD EPYC), summing to 87 s.", "Together these used 7.7 vCPU-hours."]}}